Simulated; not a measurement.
{"formula": "Ce2O2S", "space_group": "P-3m1", "property": "a calculation that gave no result", "of": {"calculation": "the electrons' response", "settings": {"functional": "hse06"}}, "method": {"name": "the electrons' response in HSE06, for the crystal as relaxed in r²SCAN", "program": "dft"}, "notes": ["The remaining notes are on the crystal's structure and ground state.", "r²SCAN leaves the 4f electron of trivalent Ce at the Fermi level, which can make an insulator a metal. A partly filled 4f shell has several states in r²SCAN, and a calculation can end in one that is up to 0.1 eV per atom above the lowest.", "Beside the open 4f shell of trivalent Ce, Eu or Yb, the gap in r²SCAN usually opens at the 4f levels, and was 4 to 8 times too narrow in our tests on five oxides.", "r²SCAN can choose the wrong magnetic order, or give one to a crystal that really has none."], "caution": "The crystal's structure or ground state is in some doubt; see the notes after the results.", "structure": {"cell": {"a": 3.989, "c": 6.896}, "sites": [["Ce", "2d", "1/3", "2/3", 0.2811], ["O", "2d", "1/3", "2/3", 0.6284], ["S", "1a", 0, 0, 0]], "relaxed_in": "r²SCAN", "starting_structure": "a calculated one from the Materials Project"}, "ground_state": {"method": "r²SCAN", "program": "dft", "energy_above_hull_meV_per_atom": 0, "magnetic_order": "ferromagnetic", "kind_of_order_is_decided_in_this_method": false}, "notes_on_the_results": {"notes": ["The electrons, or their response, did not reach self-consistency.", "The remaining notes are on the crystal's structure and ground state.", "The magnetic order is undecided, since no other order was obtained on this structure.", "The gap depends on the order: in r²SCAN and on the same k-points, another state, with opposed spins and no net moment, has a gap that is 0.20 eV wider.", "A distortion to a lower symmetry shifts atoms by up to 0.01 Å, which is averaged out in the structure that is given."]}, "run_times": {"this_calculation": ["HSE06 single point (5 atoms, 96 k-points, spin-polarised): 6.8 min on 16 vCPUs (Intel Xeon).", "HSE06 DFPT permittivity and Born charges with their ground state, stopped by an error, 2 runs (5 atoms, 96 k-points, spin-polarised): 26 to 29 min each on 16 vCPUs (Intel Xeon).", "Together these used 16 vCPU-hours."]}}